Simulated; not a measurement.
{"molecule": "InCl3(thf)", "what": "The cross section and rate for the ionisation of trichloro(tetrahydrofuran)indium by electrons, with its polarisability, in the gas", "formula": "C4H8Cl3InO", "ligands": {"thf": "tetrahydrofuran"}, "about": "Each species is calculated as one molecule in vacuum, in its lowest form found. Molecules are chosen to fill series, and some have never been made.", "series": ["The ions of MCl3(thf), in the gas", "The ions of In(thf)X3, in the gas", "The ions of InCl3L (L neutral), in the gas"], "method": {"structure": "The lowest form found of the neutral, a singlet, from starts that the learned potential OrbMol-v2 proposed. It was relaxed in ωB97X-D3(BJ), in PySCF.", "cross_section": "The binary-encounter-Bethe (BEB) model of Kim and Rudd (Phys. Rev. A 50, 3954), a formula with no fitted constant, on the binding and kinetic energies of Hartree–Fock orbitals from PySCF 2.15.1. Those are in def2-TZVP. The level with the largest share (93%) of the orbital that ωB97X-D3(BJ)'s ion lacks is moved to ωB97M-V's vertical ionisation energy, as is any that lies above that, and the others keep Hartree–Fock's energies, which are often too deep. The rates depend strongly on those levels, so they're rougher than the peak. It's the total over all the ions that a collision gives, but leaves out excitation followed by autoionisation. Orbitals of like energies are listed together. Atoms beyond Ne have that basis uncontracted, and SBKJC core potentials, after Huo and Kim (Chem. Phys. Lett. 319, 576). Ionisation from those cores is left out.", "on_G₀W₀'s_levels": "The same sum, on ωB97X-D3(BJ)'s orbitals in that basis, with their binding energies from PySCF's G₀W₀ (density-fitted, by analytic continuation), and with no level moved. Each estimates a band of the photoelectron spectrum, without spin–orbit coupling, though beyond about 20 eV a real band often breaks up into satellites. Levels that DFT puts deeper than 40 eV only keep DFT's energies, and are marked so. A level's make-up is Löwdin's, in the free atoms' orbitals.", "dipole_and_polarisability": "ωB97M-V without its VV10 term, in PySCF, with all electrons in x2c-TZVPPall and diffuse functions. The polarisability is the electronic part alone, from the dipole in small static fields."}, "checks_against_measurements": ["On 13 measured peak cross sections of main-group molecules (etchants, CO2 and halides of Si, Ga, Ge and Sn), BEB on Hartree–Fock's levels is off by a mean of 1.54 Å² (20.6%), and it misses the limits that were set beforehand (20% in values, 50% in their differences, and 85% of those with the right sign). Its mean signed error is -9.8%, and its largest is 3.71 Å². Its differences between related molecules are 38% off, and 10 of the 11 that are clearly not zero have the right sign. On those 13, BEB on G₀W₀'s levels is off by 22.7%, and misses the limits too. On 7 more (alcohols, oxides of nitrogen and C2H2), which are too few to judge, the two are off by 12.5% and 20.6%, or 16.1% and 19.5% with a rough value for SiMe4.", "The rates, and the cross sections away from the peak, aren't checked.", "On 240 measured photoelectron bands up to 20 eV, of 50 small closed-shell molecules with no metal (matched in order), G₀W₀ is off by a mean of 0.24 eV (1.6%) and at most 1.0 eV, which passes the limit of 3% that was set beforehand. On 58 measured first bands of closed shells, many with heavy atoms, G₀W₀ is off by a mean of 0.15 eV (1.3%) and at most 0.5 eV, which passes the limit of 3% that was set beforehand. Radicals' aren't checked.", "On 16 measured polarisabilities (of hydrides, halides, three metallocenes and OsO4), ωB97M-V is off by a mean of 0.31 Å³ (3.6%), which passes the limit of 6% that was set beforehand, as do its trends. It had no case like this one, so this counts as unchecked."], "vertical_ionisation_energy_eV": {"ωB97M-V": 11.02, "PBE0-D3(BJ)": 10.41, "r²SCAN-D4": 9.99, "B2GP-PLYP-D3(BJ)": 10.89}, "Hartree–Fock_orbitals_[binding_eV,kinetic_eV,electrons]": [[12.0, 25.1, 6, "moved to the ionisation energy"], [12.2, 24.0, 4], [12.4, 24.7, 2], [13.1, 33.8, 2], [13.2, 24.3, 2], [13.4, 38.5, 2], [14.0, 29.9, 2], [14.3, 38.5, 2], [14.7, 33.4, 4], [15.9, 36.0, 2], [16.7, 38.5, 2], [17.4, 27.1, 2], [17.8, 42.7, 2], [20.1, 34.9, 4], [23.2, 37.6, 2], [23.4, 41.7, 2], [27.7, 55.1, 4], [28.3, 56.2, 2], [28.4, 43.1, 2], [29.3, 121.0, 4], [29.9, 56.6, 2], [30.2, 80.5, 4], [30.4, 63.6, 2], [39.3, 66.6, 2], [98.7, 89.6, 6], [145.9, 59.6, 2], [307.3, 436.0, 8], [561.5, 794.4, 2]], "BEB_cross_section_Å²": {"12 eV": 0.352, "15 eV": 2.69, "20 eV": 7.75, "30 eV": 15.1, "50 eV": 21.6, "70 eV": 23.2, "100 eV": 22.8, "200 eV": 18.4, "500 eV": 11.0, "1000 eV": 6.72}, "its_peak": {"eV": 78, "Å²": 23.3}, "BEB_rate_coefficient_for_Maxwellian_electrons_m³_per_s": {"kT = 2 eV": {"value": 3.7e-16, "with_the_methods'_highest_and_lowest_ionisation_energies": [3.7e-16, 5.6e-16]}, "kT = 3 eV": {"value": 3.6e-15, "with_the_methods'_highest_and_lowest_ionisation_energies": [3.6e-15, 4.7e-15]}, "kT = 5 eV": {"value": 2.7e-14, "with_the_methods'_highest_and_lowest_ionisation_energies": [2.7e-14, 3.1e-14]}, "kT = 10 eV": {"value": 1.5e-13, "with_the_methods'_highest_and_lowest_ionisation_energies": [1.5e-13, 1.6e-13]}}, "on_G₀W₀'s_levels": {"G₀W₀_levels_[binding_eV,kinetic_eV,electrons,make-up]": [[11.3, 25.4, 10, "97% Cl 3p"], [11.6, 32.2, 2, "72% Cl 3p"], [11.9, 44.7, 2, "39% O 2p, 26% Cl 3p"], [12.4, 25.2, 4, "83% Cl 3p"], [13.3, 30.0, 2, "50% C 2p, 43% H 1s"], [13.3, 41.9, 2, "62% C 2p"], [13.8, 36.4, 4, "54% C 2p"], [14.8, 32.5, 2, "31% C 2p, 25% Cl 3p"], [15.5, 36.0, 2, "41% C 2p, 22% H 1s"], [16.2, 27.6, 2, "65% C 2p, 30% H 1s"], [16.3, 43.2, 2, "39% C 2p, 34% O 2p"], [18.3, 33.5, 4, "48% C 2p, 24% O 2p"], [20.9, 39.3, 2, "31% C 2p, 29% C 2s"], [21.0, 42.5, 2, "33% C 2s, 27% H 1s"], [23.6, 68.2, 2, "48% Cl 3s, 45% In 4d"], [23.7, 68.6, 2, "46% In 4d, 46% Cl 3s"], [24.2, 75.6, 2, "52% In 4d, 37% Cl 3s"], [25.1, 75.6, 2, "42% In 4d, 31% C 2s"], [25.4, 86.7, 2, "58% In 4d, 21% C 2s"], [25.4, 120.8, 2, "99% In 4d"], [25.6, 51.4, 2, "44% Cl 3s, 33% In 4d"], [25.8, 64.4, 4, "50% In 4d, 42% Cl 3s"], [26.3, 50.5, 2, "43% C 2s"], [33.4, 66.3, 2, "59% O 2s"], [86.2, 89.8, 6, "100% In 4p", "DFT's"], [129.3, 60.4, 2, "99% In 4s", "DFT's"], [281.3, 435.5, 8, "99% C 1s", "DFT's"], [525.1, 793.8, 2, "100% O 1s", "DFT's"]], "BEB_cross_section_Å²": {"12 eV": 0.436, "15 eV": 3.45, "20 eV": 9.17, "30 eV": 17.4, "50 eV": 24.4, "70 eV": 25.9, "100 eV": 25.3, "200 eV": 20.3, "500 eV": 12.1, "1000 eV": 7.36}, "its_peak": {"eV": 75, "Å²": 25.9}, "BEB_rate_coefficient_for_Maxwellian_electrons_m³_per_s": {"kT = 2 eV": 4.6e-16, "kT = 3 eV": 4.4e-15, "kT = 5 eV": 3.2e-14, "kT = 10 eV": 1.7e-13}, "agreement": "Its first level, at 11.22 eV, is 2% above ωB97M-V's vertical ionisation energy without its spin–orbit shift. Its peak is 11% above that on Hartree–Fock's levels, and its rate at kT = 3 eV is 22% above theirs."}, "in_ωB97M-V": {"dipole_moment_D": 6.31, "mean_polarisability_Å³": 18.7}, "atoms_in_ωB97X-D3(BJ)_Å": "In 0.000 0.000 0.000; Cl -2.025 -1.095 0.179; Cl 0.442 1.024 -2.040; Cl 1.823 -0.652 1.257; C -0.032 4.191 1.210; C -1.181 3.988 0.219; C -1.681 2.598 0.581; O -0.491 1.885 1.037; C 0.616 2.816 1.240; H -0.420 4.458 2.207; H 0.678 4.971 0.898; H -1.972 4.746 0.306; H -0.803 3.994 -0.816; H -2.397 2.604 1.417; H -2.115 2.042 -0.262; H 1.333 2.682 0.414; H 1.098 2.548 2.190", "run_times": ["ωB97X-D3(BJ) relaxations of a neutral species, with its vibrations, and its single points in four functionals and with spin–orbit coupling, and its ions at that structure, its Hartree–Fock orbitals and its dipole in small fields, in PySCF (17 atoms): 1,595 s on 8 vCPUs (AMD EPYC).", "ωB97X-D3(BJ) single points of a neutral and its cation, with the neutral's Hartree–Fock orbitals and G0W0 levels, in PySCF (17 atoms): 321 s on 8 vCPUs (AMD EPYC)."]}